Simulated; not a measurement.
{"formula": "Mg2RhZn3", "space_group": "R-3m", "property": "Bader charges", "method": {"name": "r²SCAN, with Bader's analysis of the density", "program": "our DFT code", "known_error": "In our tests on over 100 crystals, our DFT code's and VASP's mean charges of an element differed by 0.01 e in the median, and by about 0.3 e at most, in perchlorates, where our DFT code's match a calculation with all the electrons."}, "notes": ["A Bader charge is not an oxidation state: in a salt it's usually smaller, and in an alloy it also counts how the atoms share the space.", "Our own script averages the atoms' charges, and gives any maximum of the density on a bond between two like atoms of a non-metal or metalloid to those atoms.", "Electrons between the atoms, as in an electride, count as an atom's unless the density has a maximum there."], "values": {"mean_charges_e": {"Mg": 1.56, "Rh": -1.84, "Zn": -0.43}, "mean_basin_volumes_Å3": {"Mg": 6.4, "Rh": 27.2, "Zn": 17.9}}, "structure": {"cell": {"a": 5.043, "c": 12.78}, "sites": [["Mg", "6c", 0, 0, 0.3688], ["Rh", "3a", 0, 0, 0], ["Zn", "9d", 0.5, 0, 0.5]], "relaxed_in": "r²SCAN", "starting_structure": "a calculated one from the Alexandria database"}, "ground_state": {"method": "r²SCAN", "program": "our DFT code", "energy_above_hull_meV_per_atom": 0, "magnetic_order": "none"}, "run_times": {"this_property": ["Our DFT code, r²SCAN single point with Bader charges (6 atoms, 1,024 k-points): 16 s on 4 vCPUs (AMD EPYC)."]}}